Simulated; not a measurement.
{"molecule": "ZrOI2", "what": "The cross section and rate for the ionisation of diiodooxozirconium by electrons, with its polarisability, in the gas", "formula": "I2OZr", "about": "Each species is calculated as one molecule in vacuum, in its lowest form found. Molecules are chosen to fill series, and some have never been made.", "series": ["The ions of MOI2, in the gas", "The ions of Zr(O)X2, in the gas", "The ions of ZrOIₙ, in the gas"], "method": {"structure": "The lowest form found of the neutral, a singlet, from starts that the learned potential OrbMol-v2 proposed. It was relaxed in ωB97X-D3(BJ), in PySCF.", "cross_section": "The binary-encounter-Bethe (BEB) model of Kim and Rudd (Phys. Rev. A 50, 3954), a formula with no fitted constant, on the binding and kinetic energies of Hartree–Fock orbitals from PySCF 2.15.1. Those are in def2-TZVP. The level with the largest share (66%) of the orbital that ωB97X-D3(BJ)'s ion lacks is moved to ωB97M-V's vertical ionisation energy, as is any that lies above that, and the others keep Hartree–Fock's energies, which are often too deep. The rates depend strongly on those levels, so they're rougher than the peak. It's the total over all the ions that a collision gives, but leaves out excitation followed by autoionisation. Orbitals of like energies are listed together. Atoms beyond Ne have that basis uncontracted, and SBKJC core potentials, after Huo and Kim (Chem. Phys. Lett. 319, 576). Ionisation from those cores is left out.", "on_G₀W₀'s_levels": "The same sum, on ωB97X-D3(BJ)'s orbitals in that basis, with their binding energies from PySCF's G₀W₀ (density-fitted, by analytic continuation), and with no level moved. Each estimates a band of the photoelectron spectrum, without spin–orbit coupling, though beyond about 20 eV a real band often breaks up into satellites. Levels that DFT puts deeper than 40 eV only keep DFT's energies, and are marked so. A level's make-up is Löwdin's, in the free atoms' orbitals.", "dipole_and_polarisability": "ωB97M-V without its VV10 term, in PySCF, with all electrons in x2c-TZVPPall and diffuse functions. The polarisability is the electronic part alone, from the dipole in small static fields."}, "checks_against_measurements": ["On 1 measured peak cross section of a transition metal's compound, BEB on Hartree–Fock's levels is off by 0.30 Å² (2.0%), but that is too few to judge. BEB on G₀W₀'s levels is off by 9.7%.", "The rates, and the cross sections away from the peak, aren't checked.", "On 23 measured first photoelectron bands of transition metals' compounds (mostly closed shells), G₀W₀ is off by a mean of 0.25 eV (2.6%) and at most 0.7 eV, which passes the limit of 5% that was set beforehand. Their deeper levels aren't checked.", "On 16 measured polarisabilities (of hydrides, halides, three metallocenes and OsO4), ωB97M-V is off by a mean of 0.31 Å³ (3.6%), which passes the limit of 6% that was set beforehand, as do its trends. It had no case like this one, so this counts as unchecked."], "vertical_ionisation_energy_eV": {"ωB97M-V": 9.9, "PBE0-D3(BJ)": 9.53, "r²SCAN-D4": 9.36, "B2GP-PLYP-D3(BJ)": 9.78, "CCSD(T)": 9.84}, "Hartree–Fock_orbitals_[binding_eV,kinetic_eV,electrons]": [[10.4, 14.5, 2, "moved to the ionisation energy"], [10.8, 13.6, 6], [11.4, 19.0, 2], [12.3, 15.4, 2], [13.9, 50.5, 4], [14.1, 61.5, 2], [24.3, 11.0, 4], [31.9, 80.3, 2], [43.3, 41.2, 4], [45.0, 42.3, 2], [70.8, 27.6, 2], [559.4, 794.6, 2]], "BEB_cross_section_Å²": {"10 eV": 0.0202, "12 eV": 1.11, "15 eV": 3.92, "20 eV": 7.88, "30 eV": 12.2, "50 eV": 14.9, "70 eV": 15.0, "100 eV": 14.1, "200 eV": 10.7, "500 eV": 6.07, "1000 eV": 3.64}, "its_peak": {"eV": 61, "Å²": 15.1}, "BEB_rate_coefficient_for_Maxwellian_electrons_m³_per_s": {"kT = 2 eV": {"value": 5.9e-16, "with_the_methods'_highest_and_lowest_ionisation_energies": [5.9e-16, 6.7e-16]}, "kT = 3 eV": {"value": 4.7e-15, "with_the_methods'_highest_and_lowest_ionisation_energies": [4.7e-15, 5.1e-15]}, "kT = 5 eV": {"value": 2.8e-14, "with_the_methods'_highest_and_lowest_ionisation_energies": [2.8e-14, 3e-14]}, "kT = 10 eV": {"value": 1.3e-13, "with_the_methods'_highest_and_lowest_ionisation_energies": [1.3e-13, 1.3e-13]}}, "on_G₀W₀'s_levels": {"G₀W₀_levels_[binding_eV,kinetic_eV,electrons,make-up]": [[10.1, 16.5, 4, "92% I 5p"], [10.4, 14.3, 4, "90% I 5p"], [10.7, 20.0, 2, "83% I 5p"], [11.6, 16.1, 2, "78% I 5p"], [12.3, 59.9, 2, "67% O 2p"], [12.5, 50.5, 4, "68% O 2p, 26% Zr 4d"], [20.9, 11.2, 4, "91% I 5s"], [26.7, 82.8, 2, "76% O 2s"], [38.6, 41.1, 6, "94% Zr 4p"], [62.4, 27.7, 2, "97% Zr 4s", "DFT's"], [523.1, 793.9, 2, "100% O 1s", "DFT's"]], "BEB_cross_section_Å²": {"12 eV": 1.51, "15 eV": 4.77, "20 eV": 8.95, "30 eV": 13.7, "50 eV": 16.6, "70 eV": 16.6, "100 eV": 15.6, "200 eV": 11.7, "500 eV": 6.65, "1000 eV": 3.98}, "its_peak": {"eV": 60, "Å²": 16.8}, "BEB_rate_coefficient_for_Maxwellian_electrons_m³_per_s": {"kT = 2 eV": 7.5e-16, "kT = 3 eV": 5.7e-15, "kT = 5 eV": 3.3e-14, "kT = 10 eV": 1.5e-13}, "agreement": "Its first level, at 10.01 eV, is 1% below ωB97M-V's vertical ionisation energy without its spin–orbit shift. Its peak is 11% above that on Hartree–Fock's levels, and its rate at kT = 3 eV is 21% above theirs."}, "in_ωB97M-V": {"dipole_moment_D": 1.81, "mean_polarisability_Å³": 16.7}, "atoms_in_ωB97X-D3(BJ)_Å": "Zr 0.000 0.000 0.000; O 0.413 0.806 -1.457; I 2.096 -0.582 1.606; I -2.447 -1.152 0.004", "run_times": ["ωB97X-D3(BJ) relaxations of a neutral species, with its vibrations, and its single points in four functionals and with spin–orbit coupling, and its ions at that structure, its Hartree–Fock orbitals and its dipole in small fields, in PySCF (4 atoms): 646 s on 8 vCPUs (AMD EPYC).", "ωB97X-D3(BJ) single points of a neutral and its cation, with the neutral's Hartree–Fock orbitals and G0W0 levels, in PySCF (4 atoms): 80 s on 4 vCPUs (Intel Xeon)."]}